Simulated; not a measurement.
{"material": "amorphous Al₉₅Si₅ oxynitride with 10% N", "family": "amorphous high-κ oxides", "design": {"base": "Al", "second": "Si", "second_percent": 5, "third": null, "third_percent": 0, "fourth": null, "fourth_percent": 0, "nitrogen": 10}, "nominal_atomic_percent": {"Al": 38.74, "N": 5.92, "O": 53.3, "Si": 2.04}, "method": "The learned potential PET-MAD-S 1.6 cooled 6 melts of about 100 atoms (starting temperature 3200 to 3400 K) at 70 to 75 K/ps, with its pressure corrected to DFT's, to 45% of their starting temperature, and then to 300 K in a few ps. r²SCAN+rVV10 then relaxed each glass's atoms and volume at 0 K. Springs kept the hot anions from pairing. So fast a quench leaves more disorder than a real glass has, and the composition may really crystallise or unmix. VASP then calculated the cells in r²SCAN+rVV10 at one k-point, without spin. A cell counts as relaxed if no force is over 0.15 eV/Å. A learned potential proposes how the ions follow a strain or a field, and directions in which it slides are pinned. That can leave one cell's modulus a fifth too high. The moduli are Voigt's averages, an upper bound. Neighbours are counted within 1.32 times the cation's usual distance to its three nearest anions, and their means are over the cations. The mean bond length averages each kind of bond's median. The formation energy is from the elements' crystals and molecules, whose runs had their own cutoff and k-meshes, with no correction. The electrons' responses are plain r²SCAN's. The spectrum is of independent electrons on a finer mesh, with the empty bands raised by HSE06's shift. Tauc's line is fitted where α is 30,000 to 200,000 per cm, and no gap is given where it ends well below the cells' lowest transitions. The index is at 633 nm, from ε∞ in a finite field, with that spectrum's dispersion.", "check_against_measurements": {"summary": "Against measurements on dense films and bulk glasses of oxides and oxynitrides, this method's mean error, and its root-mean-square error in a change, were: density 1% low and 5% (45 cases); Young's modulus 18% low and 21% (29 cases); index 1% high and 3% (34 cases); dielectric constant κ 3% low and 37% (76 cases); Tauc gap 13% low and 23% (31 cases, and 1 with no value). Over amorphous materials of all sorts, they were 1% high and 2% for 50 bond lengths, and 1% high and 13% for 53 coordination numbers. No formation energy or thermal conductivity was compared.", "properties": {"density": {"bar": "met", "least_change_taken_as_resolved": "12%"}, "Young's modulus": {"bar": "missed, with an error in a change of 21% (23% among films), against a bar of 11% and 64% for predicting no change", "least_change_taken_as_resolved": "26%"}, "refractive index": {"bar": "missed, with an error in a change of 4.1% among films, against a bar of 3.5% and 19% for predicting no change", "least_change_taken_as_resolved": "7%"}, "dielectric constant κ": {"bar": "missed, with an error in a change of 37% (45% among films), against a bar of 15% and 90% for predicting no change", "least_change_taken_as_resolved": "57%"}, "Tauc gap": {"bar": "missed, with an error in a change of 23%, against a bar of 9% and 39% for predicting no change", "least_change_taken_as_resolved": "26%"}, "mean bond length": {"bar": "missed, with an error in a change of 2.7% among films, against a bar of 2% and 22% for predicting no change", "least_change_taken_as_resolved": "4%"}, "mean coordination number": {"bar": "missed, with an error in a change of 13% (15% among films), against a bar of 10% and 69% for predicting no change", "least_change_taken_as_resolved": "17%"}}}, "density_g_per_cm3": {"mean": 3.11, "standard_error": 0.045, "cells": 6}, "youngs_modulus_gpa": {"mean": 160.276, "standard_error": 3.953, "cells": 6}, "refractive_index": {"mean": 1.715, "standard_error": 0.009, "cells": 4}, "static_dielectric_constant": {"mean": 8.826, "standard_error": 0.446, "cells": 4}, "tauc_gap_ev": {"mean": 5.199, "standard_error": 0.14, "cells": 4}, "mean_coordination": {"mean": 4.476, "standard_error": 0.043, "cells": 6}, "mean_bond_length_angstrom": {"mean": 1.813, "standard_error": 0.002, "cells": 6}, "formation_energy_ev_per_atom": {"mean": -2.988, "standard_error": 0.009, "cells": 6}, "reuss_lower_bound_on_youngs_modulus_gpa": 149.92, "neighbours": {"Al": {"N": {"number": 0.556, "median_distance_angstrom": 1.871}, "O": {"number": 3.94, "median_distance_angstrom": 1.814}}, "N": {"Al": {"number": 3.611, "median_distance_angstrom": 1.871}, "Si": {"number": 0.167, "median_distance_angstrom": 1.678}}, "O": {"Al": {"number": 2.872, "median_distance_angstrom": 1.814}, "Si": {"number": 0.134, "median_distance_angstrom": 1.649}}, "Si": {"N": {"number": 0.5, "median_distance_angstrom": 1.678}, "O": {"number": 3.583, "median_distance_angstrom": 1.649}}}, "spectrum": {"note": "Near and below the gap it includes the defect states that so fast a quench leaves.", "photon_energy_ev": [4.2, 4.7, 5.2, 5.7, 6.2, 6.7, 7.2, 7.7, 8.2], "epsilon_2": [0.006, 0.013, 0.031, 0.088, 0.194, 0.361, 0.564, 0.8, 1.015]}, "notes_on_the_results": {"remarks": ["HSE06's highest filled and lowest empty levels at Γ, which may be a defect's, lie 4.05, 5.18, 5.23, 5.12 eV apart in the cells. It puts the six levels on each side of the gap 1.03 eV further apart, on average, than r²SCAN does.", "Tauc's line is fitted to the cells' mean r²SCAN spectrum of independent electrons, raised by that much, where α is 30,000 to 200,000 cm⁻¹. α first reaches 10,000 cm⁻¹ at 5.60 eV and 100,000 cm⁻¹ at 7.15 eV.", "The cells' own indices are 1.694, 1.737, 1.719, 1.707, and those cells' mean density is 3.135 g/cm³."]}, "run_times": ["melt and quench on the learned potential PET-MAD-S 1.6 (with VASP's single points, to correct its pressure), 6 runs (98 to 103 atoms): 5,340 to 6,375 s each on 4 vCPUs (AMD EPYC).", "r²SCAN+rVV10 relaxation in VASP, 6 runs (98 to 103 atoms): 169 to 794 s each on 16 vCPUs (AMD EPYC, Intel Xeon).", "r²SCAN response to a field in VASP, 4 runs (98 to 103 atoms): 438 to 666 s each on 16 vCPUs (AMD EPYC, Intel Xeon).", "r²SCAN+rVV10 force constants in VASP, 4 runs (98 to 103 atoms): 441 to 677 s each on 16 vCPUs (AMD EPYC, Intel Xeon).", "r²SCAN+rVV10 elastic constants in VASP, 6 runs (98 to 103 atoms): 648 to 967 s each on 16 vCPUs (AMD EPYC, Intel Xeon).", "HSE06 levels in VASP, 4 runs (98 to 103 atoms): 62 to 143 s each on 16 vCPUs (Intel Xeon).", "r²SCAN optical spectrum in VASP, 4 runs (98 to 103 atoms): 359 to 631 s each on 16 vCPUs (AMD EPYC, Intel Xeon)."]}